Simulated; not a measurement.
{"material": "amorphous SiO₂/largely crystalline HfO₂ with an oxide layer of 75% Pr and 25% Gd", "family": "dipole layers between amorphous silica and largely crystalline hafnia", "design": {"dopant": "Pr", "codopant": "Gd", "share": 25}, "added_cations_1e14_per_cm2": {"Gd": 1.81, "Pr": 5.44}, "method": "Learned potentials made this structure. NEP89 quenched the two films, and PET-MAD relaxed them, and then, with every mass set to 25 u, melted the middle of the stack at 5000 K, held it at 3200 K for 4.5 ps, cooled it to 1400 K in 9 ps and then to 100 K, and relaxed it. r²SCAN in VASP at 420 eV (PAW, Γ point, dipole correction) then relaxed it for up to 12 steps, towards 0.12 eV/Å. Atoms tagged 0 stayed where the potentials put them, and those tagged 2 moved as one body. A threshold shift is the vacuum step of a blank, which is the same stack with a layer of HfO₂, less this stack's. The learned potential is poor for open 4f shells, so it melted Y in place of Gd, and only the DFT relaxation tells the two apart. There Gd is trivalent, with its 4f electrons held in the core, so their levels are left out of the gap. The learned potential is poor for open 4f shells, so it melted La in place of Pr, and only the DFT relaxation tells the two apart. There Pr is trivalent, with its 4f electrons held in the core, so their levels are left out of the gap. Our DFT code has no PAW file of Eu, Gd or Yb with 4f in the core, so VASP calculated these cells. The undoped ones are our DFT code's.", "check_against_measurements": "This method missed its check: for six elements, differences between mean shifts were 0.32 V off, where 0.25 was allowed and predicting no change gives 0.44. That supports a large change's direction, and not its size. The other quantities are unchecked. Measured with Gd alone, in other stacks: about −0.35 V from a cap of unknown dose, though +0.11 V without the gate's silicon overlayer (Caraveo-Frescas et al., Applied Physics Letters, 2012). No measured shift was compared for Pr.", "limits": "There is no silicon channel, gate metal or fixed charge, and the layer was put at the interface by hand. The potentials have no explicit long-range electrostatics. PET-MAD's energies favour large dipoles more than r²SCAN's do, so it probably exaggerates differences between layers. The slab's free faces can set its gap. The melt's height is fixed by an assumed volume for each oxide, which the added thickness mostly repeats.", "note": "This is one small glass. Its step scatters from glass to glass by 0.6 to 1.2 V, depending on the layer, so only the mean of many is a prediction. A state's shares are of its weight inside VASP's PAW spheres, and another division would give other shares.", "caution": "Some of these results are doubtful; see the notes after them.", "zero_of_the_shifts": "The blank only adds HfO₂ to HfO₂, which should shift nothing, yet its vacuum step lies 0.26 ± 0.05 V from that of the stack with no layer, for an unknown cause. So the zero of these shifts is unsure by about that much, and those from the blank were mostly more negative than the measured ones.", "threshold_shift_of_all_cells_V": {"mean": -0.551, "standard_error": 0.065, "cells": 128, "mean_from_the_stack_with_no_layer": -0.287}, "r2SCAN": {"vacuum_step_hafnia_less_silica_eV": 0.272, "slab_gap_eV": 3.865, "highest_filled_state_shares": {"O": 0.95, "Si": 0.0, "Hf": 0.05, "Gd": 0.0, "Pr": 0.0}, "lowest_empty_state_shares": {"O": 0.31, "Si": 0.1, "Hf": 0.03, "Gd": 0.07, "Pr": 0.5}, "threshold_shift_V": -1.068, "largest_force_left_eV_per_angstrom": 1.873, "dopants": {"Gd": {"effective_coordination_number": 4.77, "oxygen_bond_angstrom": 2.23, "share_of_its_oxygens_on_Si": 0.2, "share_of_its_oxygens_on_Hf": 0.6}, "Pr": {"effective_coordination_number": 4.7, "oxygen_bond_angstrom": 2.377, "share_of_its_oxygens_on_Si": 0.52, "share_of_its_oxygens_on_Hf": 0.33}}, "Si_O_Si_bridges": 44, "oxygens_on_one_Si": 8, "O_O_bonds": 0}, "structure_from_the_learned_potentials": {"cell_angstrom": [10.5, 10.5, 29.0], "elements": "O Si O O Si O O O Si O O O Si Si O O Si O O Si Si Si O O O O O O O Si Si O O Si O Si Si O Si O O O O O O O Si O O Si O Si O Si O Si O O O Si O O O Si O O Si Si O O O O O O Hf O O Hf O Hf O Hf O O Hf O O O O O O Hf O O Hf Hf O O Hf O Hf O O O O O O Hf Hf Hf O Hf O Hf Hf O Hf O O O O Hf O O O Hf Hf O O Hf O O O Hf O O Hf O O O Hf O O O O Gd O O Pr Pr O Pr Gd O Pr O O O O O Pr Pr O O", "tags": "11101001111001111000000001101101110011010000100011111010011010010000101122212222121121212211212111112211211111222112112211221221122212111222122111111111111111111111", "positions_angstrom": [[9.222, 9.5, 10.53], [8.465, 9.865, 11.965], [5.934, 6.14, 9.15], [5.727, 4.44, 7.302], [4.414, 7.982, 13.375], [9.86, 3.636, 5.902], [4.069, 10.345, 7.641], [7.52, 7.64, 10.387], [2.221, 3.045, 12.784], [6.881, 3.927, 9.713], [5.64, 8.084, 12.326], [3.89, 1.062, 5.298], [5.192, 7.603, 6.086], [6.15, 1.13, 11.12], [0.834, 4.984, 10.085], [3.247, 5.701, 9.093], [1.658, 6.084, 9.24], [2.062, 2.992, 5.651], [9.553, 6.292, 6.06], [6.739, 4.906, 8.459], [4.602, 10.347, 6.095], [10.162, 10.208, 6.528], [0.714, 2.523, 7.838], [4.682, 3.587, 5.214], [3.867, 2.398, 7.557], [8.187, 8.408, 12.774], [2.318, 1.528, 12.232], [0.279, 1.008, 5.731], [8.934, 2.315, 9.167], [8.432, 8.595, 9.407], [3.622, 2.554, 5.937], [1.59, 7.438, 10.14], [3.043, 1.321, 9.656], [7.099, 7.441, 11.968], [6.201, 0.14, 6.263], [4.479, 6.776, 8.93], [2.776, 8.262, 10.854], [0.574, 1.318, 10.263], [4.22, 1.172, 8.583], [2.264, 9.769, 10.966], [7.399, 4.626, 5.326], [4.439, 8.884, 5.388], [8.222, 4.952, 7.773], [5.248, 6.187, 5.292], [5.563, 1.19, 9.556], [1.017, 6.368, 7.768], [5.783, 4.693, 5.709], [9.318, 7.638, 8.396], [0.028, 6.056, 12.511], [0.041, 4.799, 11.512], [4.093, 9.213, 14.347], [2.034, 0.849, 10.794], [9.094, 0.323, 13.039], [8.778, 4.847, 6.226], [5.147, 1.608, 12.27], [7.301, 9.563, 6.766], [8.658, 9.953, 5.987], [0.754, 3.615, 12.364], [3.036, 7.746, 12.388], [10.303, 7.266, 7.152], [7.372, 2.252, 11.353], [10.142, 0.188, 8.082], [4.367, 7.405, 7.456], [8.19, 3.156, 10.307], [7.586, 9.566, 8.368], [0.325, 8.695, 6.498], [10.347, 1.604, 8.85], [0.586, 2.57, 6.223], [9.084, 4.218, 11.09], [6.732, 8.081, 6.363], [6.95, 10.267, 11.423], [4.138, 7.975, 9.992], [8.736, 9.308, 21.772], [5.236, 6.585, 21.971], [1.737, 8.059, 23.357], [3.447, 7.857, 19.836], [3.478, 1.663, 23.78], [10.483, 0.223, 22.25], [5.229, 4.056, 21.774], [10.483, 5.472, 22.257], [5.335, 5.032, 18.006], [5.238, 8.058, 23.361], [3.499, 5.185, 20.011], [8.755, 10.314, 18.025], [6.984, 0.221, 22.258], [1.765, 10.301, 18.189], [6.982, 1.661, 23.786], [6.963, 2.631, 19.795], [10.486, 9.354, 23.724], [1.734, 6.584, 21.969], [7.186, 6.319, 16.167], [8.71, 3.741, 19.632], [1.733, 1.335, 21.965], [3.201, 5.469, 16.297], [8.73, 2.808, 23.361], [1.765, 8.984, 19.7], [3.334, 0.88, 16.313], [6.891, 0.841, 16.154], [6.959, 1.14, 18.264], [8.752, 2.326, 18.054], [1.73, 2.807, 23.358], [6.989, 9.354, 23.734], [3.502, 2.645, 19.848], [5.583, 3.535, 14.481], [3.486, 6.915, 23.78], [3.47, 10.408, 20.116], [10.451, 10.437, 20.067], [5.27, 3.753, 19.593], [10.436, 1.159, 18.365], [3.452, 6.359, 18.32], [10.482, 1.66, 23.782], [3.484, 5.472, 22.255], [8.735, 6.585, 21.97], [3.556, 1.138, 18.381], [1.723, 3.704, 19.737], [8.733, 1.338, 21.968], [10.466, 6.432, 18.558], [10.329, 8.478, 15.189], [3.488, 9.357, 23.732], [10.487, 6.912, 23.785], [0.222, 0.816, 16.282], [8.731, 9.054, 19.617], [5.241, 9.306, 21.775], [5.234, 1.334, 21.972], [6.982, 5.184, 20.043], [8.737, 8.058, 23.358], [6.983, 5.47, 22.259], [10.471, 5.2, 20.181], [5.205, 10.325, 18.194], [3.483, 0.221, 22.254], [6.974, 4.103, 23.735], [1.74, 9.306, 21.771], [1.716, 2.393, 18.056], [5.23, 2.809, 23.36], [5.155, 7.5, 18.027], [0.017, 7.893, 19.95], [5.222, 8.95, 19.622], [8.724, 4.058, 21.777], [6.988, 6.911, 23.786], [1.73, 4.056, 21.775], [7.088, 6.435, 18.28], [10.476, 4.103, 23.731], [3.479, 4.106, 23.732], [7.042, 10.431, 20.042], [8.851, 7.624, 18.048], [5.336, 5.264, 15.75], [7.002, 7.903, 19.755], [0.388, 5.334, 15.381], [5.029, 1.163, 14.872], [1.859, 9.566, 16.003], [10.478, 2.649, 19.88], [8.902, 10.394, 15.374], [1.634, 3.795, 16.349], [1.55, 5.034, 18.221], [2.081, 5.839, 13.87], [3.268, 4.183, 12.262], [1.72, 7.605, 17.939], [4.47, 6.502, 14.061], [8.839, 5.126, 18.173], [5.216, 2.349, 17.982], [9.09, 6.612, 14.67], [5.598, 4.104, 12.365], [7.19, 5.968, 12.585], [2.334, 3.164, 14.389]]}, "structure_after_r2SCAN": {"cell_angstrom": [10.5, 10.5, 29.0], "elements": "O Si O O Si O O O Si O O O Si Si O O Si O O Si Si Si O O O O O O O Si Si O O Si O Si Si O Si O O O O O O O Si O O Si O Si O Si O Si O O O Si O O O Si O O Si Si O O O O O O Hf O O Hf O Hf O Hf O O Hf O O O O O O Hf O O Hf Hf O O Hf O Hf O O O O O O Hf Hf Hf O Hf O Hf Hf O Hf O O O O Hf O O O Hf Hf O O Hf O O O Hf O O Hf O O O Hf O O O O Gd O O Pr Pr O Pr Gd O Pr O O O O O Pr Pr O O", "tags": "11101001111001111000000001101101110011010000100011111010011010010000101122212222121121212211212111112211211111222112112211221221122212111222122111111111111111111111", "positions_angstrom": [[9.335, 9.462, 10.448], [8.556, 9.858, 11.839], [5.937, 6.144, 9.144], [5.727, 4.44, 7.302], [4.521, 7.723, 13.192], [9.86, 3.636, 5.902], [4.069, 10.345, 7.641], [7.586, 7.62, 10.331], [2.296, 3.018, 12.636], [6.877, 3.928, 9.714], [5.72, 8.082, 12.178], [3.89, 1.062, 5.298], [5.192, 7.603, 6.086], [6.172, 1.081, 11.043], [0.835, 4.965, 10.075], [3.242, 5.699, 9.088], [1.649, 6.075, 9.24], [2.062, 2.992, 5.651], [9.553, 6.292, 6.06], [6.739, 4.906, 8.459], [4.602, 10.347, 6.095], [10.162, 10.208, 6.528], [0.714, 2.523, 7.838], [4.682, 3.587, 5.214], [3.867, 2.398, 7.557], [8.256, 8.44, 12.702], [2.331, 1.435, 12.262], [0.279, 1.008, 5.731], [8.916, 2.278, 9.167], [8.464, 8.6, 9.374], [3.622, 2.554, 5.937], [1.551, 7.432, 10.12], [3.066, 1.302, 9.679], [7.193, 7.424, 11.906], [6.201, 0.14, 6.263], [4.479, 6.776, 8.93], [2.745, 8.22, 10.843], [0.603, 1.307, 10.242], [4.22, 1.172, 8.583], [2.258, 9.732, 10.962], [7.399, 4.626, 5.326], [4.439, 8.884, 5.388], [8.222, 4.952, 7.773], [5.248, 6.187, 5.292], [5.598, 1.218, 9.487], [1.017, 6.368, 7.768], [5.783, 4.693, 5.709], [9.318, 7.638, 8.396], [0.086, 5.933, 12.576], [0.071, 4.735, 11.514], [4.275, 8.809, 14.362], [2.041, 0.804, 10.799], [9.215, 0.377, 12.834], [8.778, 4.847, 6.226], [5.123, 1.42, 12.176], [7.301, 9.563, 6.766], [8.658, 9.953, 5.987], [0.772, 3.472, 12.272], [3.05, 7.673, 12.348], [10.303, 7.266, 7.152], [7.326, 2.267, 11.349], [10.142, 0.188, 8.082], [4.367, 7.405, 7.456], [8.185, 3.141, 10.302], [7.586, 9.566, 8.368], [0.325, 8.695, 6.498], [10.347, 1.604, 8.85], [0.586, 2.57, 6.223], [9.108, 4.183, 11.06], [6.732, 8.081, 6.363], [7.068, 10.259, 11.247], [4.11, 7.98, 9.966], [9.051, 8.859, 21.338], [5.552, 6.136, 21.537], [2.052, 7.61, 22.923], [3.77, 7.467, 19.448], [3.794, 1.215, 23.347], [10.798, -0.226, 21.817], [5.545, 3.607, 21.341], [10.798, 5.023, 21.824], [5.608, 4.613, 17.647], [5.554, 7.61, 22.928], [3.761, 4.734, 19.611], [9.139, 9.878, 17.621], [7.3, -0.228, 21.824], [2.01, 9.872, 17.751], [7.297, 1.212, 23.352], [7.266, 2.188, 19.399], [10.802, 8.906, 23.29], [2.05, 6.136, 21.535], [7.415, 5.967, 15.841], [9.012, 3.299, 19.245], [2.048, 0.886, 21.531], [3.446, 5.66, 15.97], [9.046, 2.359, 22.928], [2.044, 8.525, 19.274], [3.515, 0.75, 15.927], [7.214, 0.49, 15.807], [7.255, 0.716, 17.911], [9.066, 1.878, 17.692], [2.046, 2.358, 22.924], [7.305, 8.906, 23.3], [3.859, 2.212, 19.467], [5.808, 3.305, 14.209], [3.801, 6.466, 23.347], [3.758, 9.98, 19.679], [10.78, 9.962, 19.689], [5.581, 3.32, 19.202], [10.746, 0.732, 18.104], [3.734, 6.0, 17.962], [10.798, 1.211, 23.348], [3.799, 5.023, 21.822], [9.05, 6.136, 21.536], [3.87, 0.751, 18.024], [2.062, 3.3, 19.331], [9.048, 0.889, 21.535], [10.789, 5.939, 18.034], [10.682, 8.355, 14.912], [3.804, 8.908, 23.299], [10.803, 6.464, 23.351], [0.506, 0.924, 15.891], [9.076, 8.563, 19.179], [5.557, 8.857, 21.342], [5.55, 0.885, 21.538], [7.288, 4.723, 19.654], [9.052, 7.61, 22.925], [7.299, 5.022, 21.825], [10.816, 4.757, 19.717], [5.494, 9.907, 17.767], [3.799, -0.228, 21.821], [7.289, 3.654, 23.302], [2.056, 8.857, 21.338], [2.038, 1.87, 17.84], [5.546, 2.36, 22.927], [5.497, 7.074, 17.679], [0.295, 7.428, 19.466], [5.544, 8.524, 19.197], [9.04, 3.609, 21.344], [7.303, 6.462, 23.353], [2.046, 3.607, 21.341], [7.398, 5.98, 17.932], [10.791, 3.654, 23.298], [3.794, 3.657, 23.299], [7.354, 9.975, 19.599], [9.153, 7.151, 17.573], [5.505, 5.04, 15.468], [7.345, 7.468, 19.354], [0.387, 5.17, 15.499], [5.342, 1.011, 14.649], [2.215, 9.36, 15.569], [10.768, 2.214, 19.524], [9.239, 10.249, 15.095], [1.191, 2.944, 16.017], [1.84, 4.474, 17.704], [2.199, 5.709, 14.111], [3.315, 4.067, 11.986], [2.011, 7.156, 17.637], [4.696, 6.117, 13.557], [9.11, 4.648, 17.777], [5.539, 1.92, 17.584], [9.262, 6.516, 14.57], [5.605, 4.136, 12.174], [7.285, 5.94, 12.477], [2.47, 3.281, 14.252]]}, "notes_on_the_results": {"known_limit": "Where our DFT code holds a lanthanide's 4f shell in the core, it uses pslibrary's PAW files with an added f projector. That projector was set by agreement with VASP, so a repeat in VASP isn't wholly independent. "}, "run_times": ["melt and quench of 2 cells with the learned potential PET-MAD, 64 runs (164 atoms): 1,934 to 5,823 s each on 4 vCPUs (AMD EPYC, Intel Xeon).", "r²SCAN relaxation in VASP, 128 runs (164 atoms): 898 to 4,539 s each on 16 vCPUs (AMD EPYC, Intel Xeon).", "HSE06 single point in VASP, 4 runs (164 atoms): 1,324 to 2,390 s each on 16 vCPUs (AMD EPYC, Intel Xeon)."]}